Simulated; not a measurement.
{"formula": "Sr2MgTcO6", "space_group": "Fm-3m", "property": "magnetic ordering temperature, exchange couplings and magnons", "method": {"name": "r²SCAN linear response, with a classical Monte Carlo", "program": "The DFT code and UppASD 6.0.2"}, "notes": ["These values belong to the calculated collinear order, which may well not be the real one, and another order would have others.", "The spins are turned slightly, with all the electrons free to relax, and the energy is mapped on E = −Σ J e·e over pairs of unit vectors, so a positive J favours parallel spins.", "The Curie–Weiss temperature is much rougher than an ordering temperature, and can have the wrong sign where couplings compete.", "A coupling's neighbours are the number of such pairs that an atom of its first site has, on average.", "The remaining notes are on the crystal's structure and ground state.", "Without a U, r²SCAN can turn an insulating oxide or halide with moments into a metal.", "r²SCAN can give a metal moments that are too large, or that the real one lacks, and can choose the wrong order."], "caution": "Some of these results are doubtful; see the notes after them.", "structure": {"cell": {"a": 7.863}, "sites": [["Sr", "8c", 0.25, 0.25, 0.25], ["Mg", "4a", 0, 0, 0], ["Tc", "4b", 0.5, 0.5, 0.5], ["O", "24e", 0.258, 0, 0]], "relaxed_in": "r²SCAN", "starting_structure": "a calculated one from the Open Quantum Materials Database"}, "values": {"curie_temperature_K": 280, "mean_field_temperature_K": 376, "curie_weiss_temperature_K": 376, "model_keeps_the_order": true, "magnon_bandwidth_meV": 275, "spin_wave_stiffness_meV_Å2": 707, "exchange_stiffness_pJ_per_m": 2.3, "mean_spins_with_what_they_induce_μB": {"Tc": 1.0}, "chief_couplings": [{"pair": "Tc–Tc", "distance_Å": 5.56, "neighbours": 12, "J_meV": 9.1}, {"pair": "Tc–Tc", "distance_Å": 7.86, "neighbours": 6, "J_meV": 0.49}, {"pair": "Tc–Tc", "distance_Å": 9.63, "neighbours": 24, "J_meV": -0.6}]}, "ground_state": {"method": "r²SCAN", "program": "dft", "energy_above_hull_meV_per_atom": 0, "magnetic_order": "ferromagnetic"}, "notes_on_the_results": {"notes": ["An oxide or a halide without a gap is often a false metal, whose couplings can be far from the real crystal's.", "In this calculation it is a metal.", "All of one atom's couplings add up to: Tc +97.3 meV. The model fades them out between 12 and 24 Å, and each sum is of the faded ones, though the chief couplings are given whole.", "In the model this order is stable against every small turn, so no spiral, canting or other order lies lower.", "Moments this small change their size as they turn, which the model leaves out, so the temperatures may be wrong by a factor of two or more.", "The magnons are from linear spin-wave theory without anisotropy. The higher magnons would be broadened by the electrons' spin flips. The model holds these small moments at a fixed size, so its magnons may be far off.", "The response is on a k-mesh of 729 points, with a smearing of 0.1 eV.", "A metal's distant couplings converge slowly. In our test on 142 metals of up to 16 atoms, by the force theorem, a k-mesh 1.5 times as fine, with the couplings faded out by 36 Å, changed the mean-field temperature by a median 1%. It changed those stiffnesses and magnon speeds that we would give as values by a median 3%, and one in ten by over 14%, and it reversed the order's stability against small turns in 9 of the metals.", "The remaining notes are on the crystal's structure and ground state.", "The Tc ions lie on a symmetry axis and, by a rough count from the net moment, may have their d level partly filled. Uniform strains that split it led to no clearly lower state, but no run started from a Jahn–Teller distortion that alternates from ion to ion. So r²SCAN could have missed a gap that needs such a distortion, or an order of the orbitals or charges."]}, "run_times": {"this_property": ["r²SCAN single point (10 atoms, 5×5×5 k-mesh, spin-polarised, light settings): 7 s on 4 vCPUs (Intel Xeon).", "r²SCAN single point with exchange couplings (10 atoms, 9×9×9 k-mesh, spin-polarised): 3.9 min on 4 vCPUs (Intel Xeon).", "UppASD, classical Heisenberg Monte Carlo temperature scan with the model's ground state and spin waves (1 spin and 229 couplings per cell, supercells of some thousands of spins): 3.9 min on 2 vCPUs (AMD EPYC).", "Together these used 24 vCPU-minutes."]}}